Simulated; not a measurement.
{"formula": "InTe", "space_group": "R3m", "property": "Seebeck coefficient against doping and temperature", "of": {"carriers": "holes"}, "method": {"name": "Boltzmann equation at a constant relaxation time, on r²SCAN's bands with spin–orbit coupling and without rVV10", "program": "The DFT code and BoltzTraP2 26.3.1", "known_error": "In our tests on 18 doped crystals with gaps under 1 eV in r²SCAN, it missed 76 measured coefficients by 24 μV/K in the median, and nine in ten by under 100. Our checks add no k-points between the lines that a note describes, so a value can occasionally be off by several times what they show, above all where many bands cross near an edge, as in a supercell."}, "notes": ["Each mass is that of one parabolic band with as many holes and the same conductivity or Seebeck coefficient. Those are of the holes alone, and count the undoped crystal's own among them.", "The values without an axis are for grains of all orientations side by side.", "While one sign of carrier conducts, the coefficient depends on how the relaxation time changes with energy, and not on its length. The second set of values has scattering in proportion to the density of states, which in doped crystals missed measurements by more, nearly always falling short, and sometimes had the wrong sign.", "The highest power factor is sought among the dopings of 10¹⁷ to 10²¹ per cm³ that give the coefficient the carriers' own sign, and leave the Fermi level within 0.5 eV of the gap.", "Doping only moves the Fermi level in the static crystal's bands, which is crude at 10²¹ per cm³. Phonon drag and polarons are left out, and whether the crystal can be so doped or so heated isn't calculated.", "The remaining notes are on the crystal's structure and ground state.", "Without spin–orbit coupling, a narrow gap in r²SCAN+rVV10 of a compound of Sb, Te, Hg or Tl can be too wide as well as too narrow."], "caution": "Some of these results are doubtful; see the notes after them.", "values": {"net_doping_per_cm3": [1e+18, 1e+19, 1e+20, 1e+21], "seebeck_coefficient_microvolt_per_K": {"300 K": [345, 166, 54, null], "600 K": [444, 257, 103, null], "900 K": [204, 308, 144, null]}, "seebeck_coefficient_with_scattering_by_density_of_states_microvolt_per_K": {"300 K": [282, 108, 22, null], "600 K": [378, 190, 52, null], "900 K": [300, 242, 83, null]}, "seebeck_coefficient_by_axis_microvolt_per_K": {"a": {"300 K": [353, 175, 66, null], "600 K": [457, 276, 123, null], "900 K": [-23, 323, 169, null]}, "c": {"300 K": [343, 163, 49, null], "600 K": [440, 250, 95, null], "900 K": [328, 302, 134, null]}}, "conductivity_over_relaxation_time_1e18_per_ohm_m_s": {"300 K": [0.12, 1.1, 8.3, null], "600 K": [0.1, 0.98, 7.8, null], "900 K": [0.17, 0.86, 7.3, null]}, "conductivity_over_relaxation_time_by_axis_1e18_per_ohm_m_s": {"a": {"300 K": [0.039, 0.37, 3.3, null], "600 K": [0.035, 0.35, 3.3, null], "900 K": [0.088, 0.34, 3.2, null]}, "c": {"300 K": [0.3, 2.7, 18, null], "600 K": [0.23, 2.2, 17, null], "900 K": [0.32, 1.9, 15, null]}}, "undoped_seebeck_coefficient_microvolt_per_K": {"300 K": null, "600 K": -18, "900 K": -44}, "undoped_seebeck_coefficient_with_scattering_by_density_of_states_microvolt_per_K": {"300 K": 683, "600 K": 294, "900 K": 184}, "undoped_seebeck_coefficient_by_axis_microvolt_per_K": {"a": {"300 K": -584, "600 K": -377, "900 K": -294}, "c": {"300 K": 553, "600 K": 253, "900 K": 168}}, "undoped_conductivity_over_relaxation_time_1e18_per_ohm_m_s": {"300 K": 6.9e-06, "600 K": 0.0098, "900 K": 0.14}, "undoped_conductivity_over_relaxation_time_by_axis_1e18_per_ohm_m_s": {"a": {"300 K": 4.1e-06, "600 K": 0.0063, "900 K": 0.098}, "c": {"300 K": 1.2e-05, "600 K": 0.017, "900 K": 0.23}}, "undoped_carriers_of_each_sign_per_cm3": {"300 K": 31000000000000.0, "600 K": 5e+16, "900 K": 8.2e+17}, "fermi_level_below_the_valence_band_top_eV": {"300 K": [-0.04, 0.04, 0.19, null], "600 K": [-0.14, -0.01, 0.17, null], "900 K": [-0.24, -0.08, 0.15, null]}, "conductivity_mass_in_electron_masses": {"300 K": [0.23, 0.25, 0.34, null], "600 K": [0.28, 0.29, 0.36, null], "900 K": [0.32, 0.33, 0.39, null]}, "seebeck_mass_in_electron_masses": {"300 K": [0.31, 0.33, 0.39, null], "600 K": [0.35, 0.36, 0.4, null], "900 K": [0.38, 0.38, 0.41, null]}, "highest_power_factor_over_relaxation_time_1e10_W_per_m_K2_s": {"300 K": 3.3, "600 K": 8.7, "900 K": 15}, "doping_at_that_power_factor_per_cm3": {"300 K": 2e+19, "600 K": 5e+19, "900 K": 1e+20}, "seebeck_coefficient_at_that_power_factor_microvolt_per_K": {"300 K": 136, "600 K": 139, "900 K": 140}, "gap_of_these_bands_eV": 0.65}, "structure": {"cell": {"a": 4.312, "c": 26.659}, "sites": [["In", "3a", 0, 0, 0], ["In", "3a", 0, 0, 0.1042], ["Te", "3a", 0, 0, 0.2816], ["Te", "3a", 0, 0, 0.4894]], "relaxed_in": "r²SCAN+rVV10", "starting_structure": "a calculated one from the Open Quantum Materials Database"}, "ground_state": {"method": "r²SCAN+rVV10", "program": "dft", "energy_above_hull_meV_per_atom": 0, "magnetic_order": "none"}, "notes_on_the_results": {"notes": ["The undoped crystal's own electrons and holes change the coefficient by 10 μV/K or more up to 10¹⁸ per cm³ at 900 K, and the second set's often at heavier doping and lower temperature too. Those values hang on the gap, and on giving electrons and holes the same relaxation time. r²SCAN usually makes a gap too narrow. HSE06 gives these bands a gap of 0.90 eV.", "The bands have a gap of 0.65 eV, against a gap of 0.75 eV without spin–orbit coupling.", "Within 0.3 eV of their top, the valence bands have maxima at the zone-boundary point k = (0, 0, 1.5) (one valley). Here k is in the reciprocal axes of the conventional cell. Valleys with a barrier of under 15 meV between them count as one. Where two bands cross, the interpolation can make the crossing look like a valley.", "The sums count the calculated bands' states within 1.2 eV of the band edges, with BoltzTraP2's limit on the Fermi function's argument (fd._FD_XMAX) set to 60. For the second set, our script finds the mean squared velocity at each energy in bins of 0.005 meV, on up to eight randomly shifted k-meshes.", "BoltzTraP2 interpolated the bands from 1,505 k-points that symmetry leaves distinct, and misses further points near the edges by about 1 meV. The crystal's lattice planes lie up to 8.9 Å apart, so each k-point near a band edge was put on a line of 16 across the zone, at right angles to those planes. As a check, the sums were repeated with lines of half as many, and with a Fourier series that is smoother from one line to the next, each time with other random shifts. That changes the given tables of Seebeck coefficients and conductivities by 4% or less, with a coefficient's size taken as at least 86 μV/K and at most 500. Any that it changes by over 5%, or doesn't give, is null, as is an axis's coefficient wherever its conductivity is. So is any mass or power factor that rests on one, or itself changes by over 10%, or whose best doping isn't settled.", "The undoped values hang on the gap, and the coefficient above all on the assumption that electrons and holes have the same relaxation time. At 600 and 900 K the two sets disagree even in its sign, so the bands alone don't settle it. At 300 and 600 K they hold only for a perfect crystal, since a real one's defects can outnumber so few carriers.", "A Seebeck coefficient is also null where the Fermi level would lie over 0.5 eV beyond the gap, which wasn't calculated."]}, "run_times": {"this_property": ["r²SCAN single point, 2 runs (4 atoms): 6 s (81 k-points) and 9 s (338 k-points) on 4 vCPUs (AMD EPYC).", "r²SCAN single point with band energies, 2 runs (4 atoms, 196 k-points): 8 s (bands at 9 k-points) and 13 s (bands at 88 k-points) on 4 vCPUs (AMD EPYC).", "r²SCAN+SOC single point with band energies, 3 runs (4 atoms, 196 k-points): from 9 s (bands at 42 k-points) to 16 s (bands at 118 k-points) on 16 vCPUs (AMD EPYC), summing to 38 s.", "r²SCAN+SOC single point with band energies (4 atoms, 196 k-points, bands at 27 k-points): 23 s on 4 vCPUs (AMD EPYC).", "r²SCAN+SOC single point with band energies, 5 runs (4 atoms, 196 k-points): from 2.1 min (bands at 249 k-points) to 3.6 min (bands at 250 k-points) on 4 vCPUs (Intel Xeon), summing to 12 min.", "BoltzTraP2, band interpolation and Boltzmann transport, 3 runs (4 atoms, 10 bands): from 51 s to 1.8 min (both of those: 1,505 irreducible k-points) on 4 vCPUs (AMD EPYC), summing to 3.8 min.", "BoltzTraP2, band interpolation and search for valleys (4 atoms, 10 bands, 265 irreducible k-points): 12 s on 4 vCPUs (Intel Xeon).", "Together these used 79 vCPU-minutes."]}}